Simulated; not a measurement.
{"formula": "SrIn2P2", "space_group": "P6_3/mmc", "property": "point defect", "of": {"defect": "In vacancy"}, "method": {"name": "HSE06 supercell at one k-point, with the atoms held where r²SCAN+rVV10 left them after a search in PBEsol, and corrected for its size", "program": "VASP 6.6.1, with our DFT code for the band gap and the permittivities, and pydefect 0.10.1 for the correction", "known_error": "This sort of defect wasn't checked systematically, but donors' levels deeper than 0.1 eV were 0.3 eV from measured ones on average, and anion vacancies' 0.5 eV."}, "notes": ["Charges from +3 to −3 were calculated, in a supercell of 70 atoms whose images lie 10.9 Å apart. There, at one mean-value k-point, away from Γ, VASP relaxed 26 defect structures with PBEsol, and then, with r²SCAN+rVV10, the best at each charge that the defect held. A relaxation stops, often at its first step in the second functional, once it is predicted to gain under 4 meV more in the first or 8 meV in the second, and that gain is counted. One that runs out of steps may have up to 50 meV left. The size correction (after Kumagai and Oba) uses a static permittivity of 14.6 to 17.9 by axis.", "Only the nearest neighbours are listed, so longer bonds may be left out."], "caution": "Some of these results are doubtful; see the notes after them.", "values": {"host_band_gap_eV": 1.02, "stable_charges": null, "transition_levels": [{"charges": "0/-1", "above_valence_band_eV": null, "below_conduction_band_eV": null}, {"charges": "-1/-3", "above_valence_band_eV": null, "below_conduction_band_eV": null}]}, "structure": {"cell": {"a": 4.105, "c": 17.855}, "sites": [["Sr", "2a", 0, 0, 0], ["In", "4f", "1/3", "2/3", 0.1722], ["P", "4f", "1/3", "2/3", 0.6087]], "relaxed_in": "r²SCAN+rVV10", "starting_structure": "a measured one from the Crystallography Open Database"}, "ground_state": {"method": "r²SCAN+rVV10", "program": "our DFT code", "energy_above_hull_meV_per_atom": 0, "magnetic_order": "none"}, "notes_on_the_results": {"notes": ["VASP then ran HSE06 on four of the defect's structures and on the perfect cell, with the atoms held. Those are the states that were stable in r²SCAN or might become so, and the hybrid hasn't tested any other charge. The valence-band top is the perfect cell's highest level, moved by r²SCAN's step from its k-point to the true top, and the gap of 1.0 eV is HSE06's by our DFT code.", "As the Fermi level rises through the gap, the defect's charge seems to go from 0 to −1, then −3. (0/−1) is shallow: no deeper state of its hole was found, and a hydrogen-like model with a calculated band mass of 0.2 free-electron masses binds it by roughly 0.011 eV. (−1/−3) isn't settled: at a charge of −2, its hole might trap itself in so polar a crystal, and no distortion that would trap it was calculated. Whatever that state's energy, the charges −1 and −3 cross 0.33 eV above the valence-band top and 0.69 eV below the conduction-band bottom. The charge of −1 may not be stable at all, since the state at a charge of −2 may lie lower. No positive state was found to be stable in the gap (though the crossing (+1/−1) lies only 0.18 eV inside the valence band).", "Counting from the valence-band top, the study from r²SCAN+rVV10's energies, in the same gap, has (0/−1) shallow, about 0.011 eV from the valence-band top by a hydrogen-like model; (−1/−3) unsettled at 0.26 eV. Not all of that study's levels are settled.", "At a charge of −1, one In atom nearby moves 3.0 Å, into the empty site (so that the vacancy is then on that atom's site), and then has 3 P at 2.52 Å. At a charge of −3, one In atom nearby moves 2.1 Å, into the empty site (so that the vacancy is then on that atom's site), and then has 3 P at 2.96 to 2.98 Å.", "In HSE06 some of the charge is in a band at a charge of 0, so that state is left out.", "These further numbers aren't settled. A state at a charge of 0 isn't counted, since some of the charge is in a band. If it is counted, then by HSE06's own states, at +1, 0, −1 and −3, (0/−1) lies 0.49 eV inside the valence band. The energy of so spread a hole depends on the cell. At its one k-point, the perfect crystal's highest filled level lies 0.74 eV below the valence-band top, and the hole gains up to 0.07 eV by exchange with itself.", "The study in r²SCAN has these doubts, which the hybrid hasn't tested. Two or more of the vacancy's holes can bond the anions around it in many ways, and the search began from few of those. In our tests on cations' vacancies a wider one lowered some states by over 1 eV, and changed the stable charges of 25 of 38, mostly by adding a positive one low in the gap. So at the charges that hold that many holes the energy may be too high, and a stable charge or a level may be missing or wrong.", "The remaining notes are on the crystal's structure and ground state.", "Learned potentials relaxed some other structures of this formula and put them higher, and DFT didn't calculate them, so one may still be lower.", "At its size, the gap in r²SCAN+rVV10 is typically 20 to 40% too narrow, by our tests, and can be under half the real one."]}, "run_times": {"this_property": ["Our DFT code, r²SCAN single point, 2 runs (10 atoms): 7 s (72 k-points) and 9 s (243 k-points) on 4 vCPUs (AMD EPYC).", "Our DFT code, r²SCAN single point with band energies, 3 runs (10 atoms): from 9 s (128 k-points, bands at 13 k-points) to 19 s (128 k-points, bands at 66 k-points) on 4 vCPUs (AMD EPYC), summing to 38 s.", "Our DFT code, HSE06 single point with band energies (10 atoms, 98 k-points, bands at 1 k-point): 42 s on 16 vCPUs (AMD EPYC).", "Our DFT code, r²SCAN DFPT Γ-point phonons, permittivity and Born charges with their ground state (10 atoms, 128 k-points, further k-points of its own for the field's response): 60 s on 16 vCPUs (AMD EPYC).", "pydefect, finite-size charge corrections, 42 runs: 2 to 4 s each on 4 vCPUs, summing to 1.9 min.", "Its runs, timed or not, include those on the perfect crystal, and the semilocal search for the defect's structures."]}}